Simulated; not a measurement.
{"formula": "MnRhPt2", "space_group": "Cmmm", "property": "magnetocrystalline anisotropy and orbital moments", "method": {"name": "r²SCAN with spin–orbit coupling, in the projected form, by second variation, summed by tetrahedra", "program": "dft", "known_error": "On 20 ferromagnetic metals in our tests, given their measured structures and orders, it had the measured easy direction for 16 and the anisotropy constant within a factor of two for 10, but another order can reverse its sign. r²SCAN has no unique form for spins that can tilt. On 60 random magnets with small cells, in the DFT code but with smearing, older PAW data and coarser k-meshes, the spin–orbit part in its multicollinear form, which we trust less, differed from the projected form's by a median of 21%, and had the other sign for 6. In the projected form, second variation came within 10% of self-consistent runs for 56 of the 58 of those that had both."}, "notes": ["With so heavy an element, second variation can be a third off a self-consistent result.", "The anisotropy is for 0 K, and includes the dipolar energy. We haven't tested the orbital moments against measurements.", "The remaining notes are on the crystal's structure and ground state.", "r²SCAN can give a metal moments that are too large, or that the real one lacks, and can choose the wrong order."], "values": {"anisotropy_constant_MJ_per_m3": 2.24, "anisotropy_energy_meV_per_magnetic_atom": 0.82, "easy_axis": "a", "hard_axis": "c", "direction_is_clear_of_the_k_point_error": true, "orbital_moments_μB": {"spins along a": {"Mn": 0.035, "Rh": 0.008}, "spins along b": {"Mn": 0.023, "Rh": 0.012}}}, "structure": {"cell": {"a": 5.484, "b": 7.709, "c": 2.757}, "sites": [["Mn", "2a", 0, 0, 0], ["Rh", "2b", 0.5, 0, 0], ["Pt", "4f", 0.25, 0.25, 0.5]], "relaxed_in": "r²SCAN", "starting_structure": "a calculated one from the Alexandria database"}, "ground_state": {"method": "r²SCAN", "program": "dft", "energy_above_hull_meV_per_atom": 12, "magnetic_order": "antiferromagnetic"}, "notes_on_the_results": {"notes": ["In the calculated order, spins are opposed in all of the Mn–Mn pairs at 2.76 Å. The real crystal's pattern can be another.", "Spin–orbit coupling is added to the collinear state by second variation. In r²SCAN the spin moments within atomic spheres are Mn ±4.05, Rh ±0.22 μB.", "The easiest direction is a. Spins along b cost 0.82 meV per magnetic atom more, and along c, the hardest, 2.71. The barrier between the first two is K = 2.24 MJ/m³, to within about 0.16 from the k-points and how they are summed.", "In meV per magnetic atom, the energy along b less that along a is made of +0.86 from spin–orbit coupling in second variation with smearing, −0.06 from removing the smearing and +0.01 from the dipolar fields between the atoms (without a sample's shape). Half the change in each element's spin–orbit energy is Mn +0.33, Rh +0.35, Pt +0.03. That splits what two elements cause together equally between them, and would add up to the first part if second order were exact.", "Orbital moments are means over a site's atoms, projected on orthogonalised (Löwdin) atomic orbitals, in second variation, and positive where parallel to the atom's spin.", "The dipolar part is summed over the spin density of the run without spin–orbit coupling. It leaves out each atom's field on itself, taking an atom to be all the points that lie nearest to it.", "In its projected form, r²SCAN sees the spin density only along the direction that is being tested, so a tilt of the spins away from that direction has no exchange field.", "The finest k-mesh has 10,368 points. The directions' energies are summed on it by tetrahedra, which have no smearing but converge more slowly with the k-mesh. The density, the spin and orbital moments and the elements' shares have a Gaussian smearing of 0.1 eV. The PAW data and the cutoff, of 627 eV, are the defaults of the DFT code."]}, "run_times": {"this_property": ["r²SCAN single point (8 atoms, 384 k-points, spin-polarised): 49 s on 4 vCPUs (Intel Xeon).", "NumPy and SciPy, dipolar sum over the spin density: 3 s on 4 vCPUs (Intel Xeon).", "r²SCAN single point with force-theorem magnetic anisotropy, continued from the converged state, 2 runs (8 atoms, 384 k-points, spin-polarised): 4.6 min (3,072-point k-mesh for the non-self-consistent bands) and 13 min (10,368-point k-mesh for the non-self-consistent bands) on 4 vCPUs (Intel Xeon).", "Together these used 72 vCPU-minutes."]}}